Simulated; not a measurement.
{"formula": "Co14NiIr", "space_group": "P4/mmm", "property": "relaxed structure and formation energy", "method": {"name": "r²SCAN", "program": "dft", "known_error": "On magnetic metals in our tests, it missed measured formation enthalpies by 0.08 eV per atom and volumes by 2% on average. Its competing phases and elements may have used any of our builds. Put on one zero, their energies agreed within 0.13 meV per atom in nine of ten, but about one magnetic run in fifty ended in another state."}, "notes": ["A learned potential took the relaxation's first steps, and DFT finished it. No distortion of lower symmetry was looked for, except any that an order of spins or orbitals brings, so the crystal may be unstable against one.", "The values with spin–orbit coupling rest on a further run, with no atom moved and the spins started along c. All the others leave it out.", "The hull is built from a list of measured and predicted phases of these elements, in the same method. Most of those were relaxed by a learned potential and then loosely by DFT, which in a few left the potential's cell as it was.", "In our tests the cohesive energies of 22 transition metals missed by 0.4 eV per atom on average, and a compound carries its elements' errors in proportion.", "The states at the Fermi level are averaged over about 0.1 eV.", "A label such as Co1 counts that element's sites, in the structure's order.", "The formation energy is relative to ferromagnetic fcc Co (lower in r²SCAN than its usual form), ferromagnetic fcc Ni and fcc Ir.", "Our list of phases has no other structure of this formula, so none was compared.", "r²SCAN puts the magnetic metals Cr, Fe and Co too low in energy beside many of their compounds, so one that has been made can seem unstable, most of all where that element is among its competing phases. In our tests, the formation energies of CoSb, Co₂P, Zr₂Co, HfCo₂, FeGe, FeSi and Cr₃Si lay about 0.1 to 0.2 eV per atom above measured ones, but those of Pt's alloys with Cr or Fe (CrPt₃, FePt, FePt₃ and Fe₃Pt) lay about as far below.", "The magnetic orders were compared without spin–orbit coupling, which is strong on Ir, and can change which is lowest.", "r²SCAN can give a metal moments that are too large, or that the real one lacks, and can choose the wrong order."], "values": {"formation_energy_eV_per_atom": 0.011, "energy_above_hull_meV_per_atom": 16, "cohesive_energy_eV_per_atom": 4.86, "band_gap_eV": 0.0, "states_at_fermi_level_per_eV_per_atom": 0.75, "unenhanced_sommerfeld_coefficient_mJ_per_K2_per_mol_of_atoms": 1.77, "density_g_per_cm3": 10.04, "volume_Å3_per_atom": 11.12, "magnetic_order": "ferromagnetic", "kind_of_order_is_decided_in_this_method": true, "net_moment_μB_per_formula_unit": 27.73, "formation_energy_with_spin_orbit_eV_per_atom": 0.01, "band_gap_with_spin_orbit_eV": 0.0, "states_at_fermi_level_with_spin_orbit_per_eV_per_atom": 0.76, "dimensions_of_bonding": 3, "is_polar": false, "nearest_neighbours_Å": {"Co–Co": 2.46, "Co–Ir": 2.51, "Co–Ni": 2.51}, "neighbours": {"Co1, Co2 and Co4": "12 Co at 2.46 to 2.51 Å [cuboctahedron]", "Co3": "2 Ni at 2.51 Å, 2 Ir at 2.51 Å and 8 Co at 2.53 Å [cuboctahedron]", "Co5": "10 Co at 2.46 to 2.54 Å, 1 Ni at 2.51 Å and 1 Ir at 2.55 Å [cuboctahedron]", "Ni": "12 Co at 2.51 Å [cuboctahedron]", "Ir": "12 Co (4 at 2.51 and 8 at 2.55 Å) [cuboctahedron]"}, "shortest_distances_of_other_pairs_Å": {"Ni–Ir": 3.54}, "lowest_mixture_of_other_formulas": [{"formula": "Co", "share_of_atoms": 0.688}, {"formula": "Co3Ni", "space_group": "P6_3/mmc", "share_of_atoms": 0.25, "formation_energy_eV_per_atom": -0.021, "structure_is_from": "the Materials Project"}, {"formula": "Ir", "share_of_atoms": 0.062}], "energy_above_that_mixture_meV_per_atom": 16}, "structure": {"cell": {"a": 5.011, "c": 7.089}, "sites": [["Co", "1a", 0, 0, 0], ["Co", "1c", 0.5, 0.5, 0], ["Co", "2e", 0, 0.5, 0.5], ["Co", "2f", 0, 0.5, 0], ["Co", "8r", 0.2464, 0.2464, 0.2447], ["Ni", "1b", 0, 0, 0.5], ["Ir", "1d", 0.5, 0.5, 0.5]], "relaxed_in": "r²SCAN", "before_relaxation": {"source": "a calculated one from the Alexandria database", "space_group": "P4/mmm", "cell": {"a": 5.037, "c": 7.103}, "sites": [["Co", "1a", 0, 0, 0], ["Co", "1c", 0.5, 0.5, 0], ["Co", "2e", 0, 0.5, 0.5], ["Co", "2f", 0, 0.5, 0], ["Co", "8r", 0.2461, 0.2461, 0.2445], ["Ni", "1b", 0, 0, 0.5], ["Ir", "1d", 0.5, 0.5, 0.5]]}}, "run_times": {"relaxation_and_ground_state": ["The learned potential PET-OMat, first guess at the structure, which DFT may not use (16 atoms): 7 s on 4 vCPUs (AMD EPYC).", "r²SCAN single point, 37 runs (16 atoms): from 9 s (245 k-points, light settings) to 2.2 min (245 k-points, spin-polarised, light settings) on 4 vCPUs, summing to 24 min.", "r²SCAN single point, 3 runs (16 atoms, spin-polarised): from 39 s (245 k-points, light settings) to 80 s (1,210 k-points) on 16 vCPUs (Intel Xeon), summing to 3.0 min.", "r²SCAN relaxation, 3 runs (16 atoms, 216 k-points, spin-polarised): from 24 s to 31 s (both of those: 2 steps) on 16 vCPUs (Intel Xeon), summing to 82 s.", "r²SCAN single point with band energies (16 atoms, 1,210 k-points, bands at 144 k-points, spin-polarised): 86 s on 16 vCPUs (Intel Xeon).", "r²SCAN single point with density of states (16 atoms, 108 k-points, 864-point k-mesh for the density of states, spin-polarised): 26 s on 16 vCPUs (Intel Xeon).", "r²SCAN+SOC single point with density of states (16 atoms, 108 k-points, 864-point k-mesh for the density of states): 44 s on 16 vCPUs (AMD EPYC).", "Together these used 3.5 vCPU-hours."]}}